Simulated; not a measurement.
{"formula": "GaSe", "space_group": "R-3m", "property": "phonon spectrum", "method": {"name": "harmonic phonons by finite displacements in r²SCAN+rVV10", "program": "The DFT code for the forces and phonopy 4.13 for the interpolation, with our own scripts for the force constants and sums", "known_error": "In our tests of r²SCAN on insulators without moments, the highest optical frequency at Γ, without any longitudinal shift, was typically 1.3% from the measured one (91 crystals) and the entropy at 298 K 1.2% (62), with nine in ten within about 6 and 4%, but one soft polar mode was 30% too low."}, "notes": ["The force constants are from frozen waves at 8 distinct wavevectors, on a superlattice that is at least 15 Å across.", "The LO–TO splitting is from Born charges and ε∞ found by perturbation theory with r²SCAN.", "The sums over the modes are given whether or not the crystal survives to each temperature, and leave out anharmonicity and thermal expansion.", "An instability between the calculated wavevectors could be missed, as could a weak one to a uniform strain.", "The Debye temperature is that of a Debye spectrum with the same mean frequency, and can lie far from the usual one, which rests on the sound waves.", "The dispersion's lines are in the reciprocal axes of the conventional cell, and run from Γ up to the wave that doubles the primitive cell. A point with * is interpolated, which is least sure for the lowest branches, and can make a real mode imaginary. At ζ = 0 the longitudinal modes have their shift for that direction.", "Wavevectors q are in the reciprocal axes of the conventional cell.", "The remaining notes are on the crystal's structure and ground state.", "The gap in r²SCAN+rVV10 is typically 20 to 30% too narrow, by our tests."], "structure": {"cell": {"a": 3.765, "c": 24.049}, "sites": [["Ga", "6c", 0, 0, 0.0504], ["Se", "6c", 0, 0, 0.235]], "relaxed_in": "r²SCAN+rVV10", "starting_structure": "a calculated one from the Alexandria database"}, "values": {"has_imaginary_modes": false, "highest_frequency_cm-1": 311, "optical_frequencies_at_gamma_cm-1": [60, 60, 134, 206, 206, 212, 212, 238, 310], "frequencies_at_zone_boundary_cm-1": {"q = (0, 0, 3/2)": [19, 19, 36, 58, 58, 127, 206, 206, 212, 212, 245, 311], "q = (1/2, 0, 1/2)": [57, 66, 84, 94, 128, 168, 203, 208, 217, 234, 237, 303], "q = (0, 1/2, 1)": [58, 68, 85, 93, 125, 171, 201, 210, 216, 230, 239, 304]}, "dispersion_cm-1": {"(ζ, 0, 0)": {"ζ = 0": [0, 0, 0, 60, 60, 134, 206, 206, 212, 238, 253, 310], "ζ = 3/8*": [61, 64, 83, 92, 124, 157, 202, 208, 208, 234, 245, 302], "ζ = 3/4": [48, 56, 79, 82, 119, 135, 199, 203, 209, 241, 245, 303], "ζ = 9/8*": [34, 35, 56, 67, 84, 127, 205, 207, 211, 229, 244, 308], "ζ = 3/2": [58, 68, 85, 93, 125, 171, 201, 210, 216, 230, 239, 304]}, "(ζ, ζ, 0)": {"ζ = 0": [0, 0, 0, 60, 60, 134, 206, 206, 212, 238, 253, 310], "ζ = 1/6*": [51, 73, 80, 98, 114, 136, 198, 207, 210, 236, 245, 301], "ζ = 1/4": [70, 77, 89, 118, 124, 152, 202, 212, 215, 231, 232, 299], "ζ = 1/3*": [80, 84, 85, 127, 128, 157, 202, 216, 218, 225, 226, 298], "ζ = 1/2": [58, 68, 85, 93, 125, 171, 201, 210, 216, 230, 239, 304]}, "(0, 0, ζ)": {"ζ = 0": [0, 0, 0, 60, 60, 134, 206, 206, 212, 212, 245, 310], "ζ = 3/8*": [7, 7, 13, 60, 60, 133, 206, 206, 212, 212, 245, 310], "ζ = 3/4*": [13, 13, 25, 59, 59, 131, 206, 206, 212, 212, 245, 310], "ζ = 9/8*": [18, 18, 33, 58, 58, 128, 206, 206, 212, 212, 245, 311], "ζ = 3/2": [19, 19, 36, 58, 58, 127, 206, 206, 212, 212, 245, 311]}}, "density_of_states": {"bin_width_cm-1": 20, "percent_of_modes": [0, 2, 6, 12, 11, 5, 9, 4, 2, 2, 23, 12, 5, 0, 1, 7]}, "mean_frequency_cm-1": 163, "mean_frequency_by_element_cm-1": {"Ga": 173, "Se": 154}, "debye_temperature_of_the_mean_frequency_K": 313, "widest_gap_cm-1": 45, "branch_groups": [{"branches": 6, "range_cm-1": [0, 171], "kinetic_energy_percent": {"Se": 56, "Ga": 44}}, {"branches": 5, "range_cm-1": [198, 253], "kinetic_energy_percent": {"Se": 50, "Ga": 50}}, {"branches": 1, "range_cm-1": [298, 311], "kinetic_energy_percent": {"Ga": 85, "Se": 15}}], "zero_point_energy_meV_per_atom": 30.4, "vibrational_free_energy_meV_per_atom": {"50 K": 30, "100 K": 25, "200 K": 5, "298 K": -27, "600 K": -166, "1000 K": -411}, "vibrational_entropy_J_per_K_mol_atoms": {"50 K": 4.5, "100 K": 12.8, "200 K": 26.1, "298 K": 35.2, "600 K": 52.1, "1000 K": 64.7}, "isochoric_heat_capacity_J_per_K_mol_atoms": {"50 K": 8.0, "100 K": 16.0, "200 K": 21.9, "298 K": 23.5, "600 K": 24.6, "1000 K": 24.8}, "isochoric_specific_heat_at_298_K_J_per_g_K": 0.315, "mean_on_site_force_constant_N_per_m": {"Ga": 152, "Se": 132}, "rms_displacement_along_one_axis_at_298_K_Å": {"Ga": 0.108, "Se": 0.105}, "rms_displacement_along_one_axis_at_0_K_Å": {"Ga": 0.045, "Se": 0.043}, "rms_displacement_by_axis_at_298_K_Å": {"Ga": {"c": 0.117, "perpendicular to c": 0.103}, "Se": {"c": 0.12, "perpendicular to c": 0.096}}}, "measured": ["Measured on GaSe (hexagonal, P63/mmc): Debye temperature 190 K (0 K).", "Measured on GaSe (hexagonal, P63/mmc): Debye temperature 190 K (at 0 K).", "Measured on GaSe (P-6m2): heat capacity 47.9 J/(mol K) (calorimetry 60-300 K).", "Measured on GaSe (phase not stated): heat capacity 48.6 J/(mol K) (single crystal, 298.15 K, calorimetry).", "Measured on GaSe (R-3m): highest zone-centre phonon 308 cm⁻¹ (film, 75 nm, Raman).", "Measured on GaSe (phase not stated): standard entropy 70.29 J/(mol K) (298 K).", "Measured on GaSe (phase not stated): standard entropy 16.8 cal/(mol K), or 35.1 J/(K·mol of atoms) (298 K)."], "ground_state": {"method": "r²SCAN+rVV10", "program": "dft", "energy_above_hull_meV_per_atom": 0, "magnetic_order": "none"}, "notes_on_the_results": {"notes": ["The optical frequencies at Γ are without the shift of the longitudinal modes, which takes none above the highest.", "The zone's boundary is listed only where a wave doubles the cell. The softest mode there has 53% of its kinetic energy on Se and 47% on Ga, and moves the atoms mostly perpendicular to c."]}, "run_times": {"this_property": ["r²SCAN+rVV10 single point, 15 runs: from 10 s (4 atoms, 256 k-points) to 31 s (8 atoms, 128 k-points) on 4 vCPUs (AMD EPYC), summing to 6.2 min.", "r²SCAN+rVV10 single point, 14 runs (16 atoms, 64 k-points): 15 to 20 s each on 16 vCPUs (AMD EPYC), summing to 3.9 min.", "r²SCAN DFPT permittivity and Born charges with their ground state (4 atoms, 256 k-points, 1,372-point k-mesh for the density and further k-points of its own for the field's response): 2.1 min on 4 vCPUs (AMD EPYC).", "phonopy, phonon spectrum and thermal properties from given force constants (4 atoms): 2 s on 4 vCPUs (Intel Xeon).", "phonopy, phonon density of states from given force constants (4 atoms): 2 s on 4 vCPUs (Intel Xeon).", "phonopy, phonon dispersion from given force constants (4 atoms): 2 s on 4 vCPUs (Intel Xeon).", "Together these used 96 vCPU-minutes."]}}